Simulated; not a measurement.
{"formula": "Bi2ZnF11", "space_group": "Ibam", "property": "band gap", "method": {"name": "HSE06, without phonons or spin–orbit coupling, but for the values that name the coupling", "program": "dft", "known_error": "In our tests HSE06 closed several narrow gaps, of up to 0.3 eV, and an optical one of 0.75 eV. A zero can also be false where the real crystal has a lower symmetry."}, "notes": ["The calculation keeps the crystal's symmetry, so it could miss a gap that needs orbitals or charges to order, or atoms to pair."], "caution": "The crystal's structure or ground state is in some doubt; see the notes after the results.", "structure": {"cell": {"a": 8.21, "b": 9.782, "c": 10.318}, "sites": [["Bi", "8j", 0.1228, 0.3045, 0], ["Zn", "4a", 0, 0, 0.25], ["F", "4d", 0.5, 0, 0], ["F", "8j", 0.1422, 0.7118, 0], ["F", "16k", 0.0764, 0.141, 0.1313], ["F", "16k", 0.2282, 0.4001, 0.1536]], "relaxed_in": "r²SCAN", "starting_structure": "a calculated one from the Alexandria database"}, "values": {"band_gap_eV": 0.0, "band_gap_with_spin_orbit_eV": 0.0}, "ground_state": {"method": "r²SCAN", "program": "dft", "energy_above_hull_meV_per_atom": 102, "band_gap_eV": 0.0, "band_gap_with_spin_orbit_eV": 0.0, "magnetic_order": "none"}, "notes_on_the_results": {"notes": ["When HSE06 is made self-consistent with spin–orbit coupling, there is still no gap.", "The remaining notes are on the crystal's structure and ground state.", "The ground state's Fermi level lies about 1.5 eV above a gap of about 0.6 eV, with 2 electrons between them for every 28 atoms.", "By the formula's charges, its Bi has a partly filled s shell, so in the real crystal those ions may split into two valences and open a gap. In our tests BaBiO₃, SrBiO₃ and BiO₂ were metals with one Bi site, but had gaps in lower forms with two."]}, "run_times": {"this_property": ["HSE06 single point with band energies (28 atoms, 45 k-points, bands at 9 k-points): 61 s on 16 vCPUs (AMD EPYC).", "r²SCAN+SOC single point with band energies (28 atoms, 4×4×4 k-mesh, with a search for the band edges over many further k-points): 34 s on 16 vCPUs (AMD EPYC).", "HSE06+SOC single point with band energies (28 atoms, 45 k-points, bands at 2 k-points): 9.8 min on 16 vCPUs (AMD EPYC).", "Together these used 3.0 vCPU-hours."]}}